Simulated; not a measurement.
{"formula": "Pd2Pt8Ga", "space_group": "C2/m", "property": "Bader charges", "method": {"name": "r²SCAN, with Bader's analysis of the density", "program": "our DFT code", "known_error": "In our tests on over 100 crystals, our DFT code's and VASP's mean charges of an element differed by 0.01 e in the median, and by about 0.3 e at most, in perchlorates, where our DFT code's match a calculation with all the electrons."}, "notes": ["A Bader charge is not an oxidation state: in a salt it's usually smaller, and in an alloy it also counts how the atoms share the space.", "Our own script averages the atoms' charges, and gives any maximum of the density on a bond between two like atoms of a non-metal or metalloid to those atoms.", "Electrons between the atoms, as in an electride, count as an atom's unless the density has a maximum there.", "The values leave out spin–orbit coupling."], "structure": {"cell": {"a": 14.147, "b": 3.926, "c": 6.202, "beta": 105.49}, "sites": [["Pd", "4i", 0.276, 0, 0.3675], ["Pt", "4i", 0.0897, 0, 0.4379], ["Pt", "4i", 0.18, 0, 0.9106], ["Pt", "4i", 0.367, 0, 0.8269], ["Pt", "4i", 0.4545, 0, 0.2749], ["Ga", "2a", 0, 0, 0]], "relaxed_in": "r²SCAN", "starting_structure": "a calculated one from the Alexandria database"}, "values": {"mean_charges_e": {"Pd": 0.12, "Pt": -0.16, "Ga": 1.05}, "mean_basin_volumes_Å3": {"Pd": 14.0, "Pt": 16.0, "Ga": 9.9}}, "ground_state": {"method": "r²SCAN", "program": "our DFT code", "energy_above_hull_meV_per_atom": 14, "magnetic_order": "none"}, "run_times": {"this_property": ["Our DFT code, r²SCAN single point with Bader charges (11 atoms, 600 k-points): 20 s on 16 vCPUs (AMD EPYC)."]}}